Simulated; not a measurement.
{"formula": "LiNb3O8", "space_group": "C2/c", "property": "Seebeck coefficient against doping and temperature", "of": {"carriers": "holes"}, "method": {"name": "Boltzmann equation at a constant relaxation time, on HSE06's bands with spin–orbit coupling, as our own script fitted them to its levels and r²SCAN's", "program": "The DFT code and BoltzTraP2 26.3.1", "known_error": "In our only tests with gaps over 1 eV in r²SCAN, on three oxides and TiCoSb, whose gaps reach 2.2 eV, it fell short of all 14 measured coefficients, typically by a third."}, "notes": ["BoltzTraP2 interpolated the bands from 175 k-points that symmetry leaves distinct, and misses further points near the edges by about 1 meV.", "Each mass is that of one parabolic band with as many holes and the same conductivity or Seebeck coefficient.", "The values without an axis are for grains of all orientations side by side. In so low a symmetry the axes are the conductivity's principal ones, which are found anew at each doping and temperature.", "While one sign of carrier conducts, the coefficient depends on how the relaxation time changes with energy, and not on its length. The second set of values has scattering in proportion to the density of states, which in doped crystals missed measurements by more, nearly always falling short, and sometimes had the wrong sign.", "Doping only moves the Fermi level in the static crystal's bands, which is crude at 10²¹ per cm³. Phonon drag and polarons are left out, and whether the crystal can be so doped or so heated isn't calculated.", "The remaining notes are on the crystal's structure and ground state.", "In a wide-gap oxide of Ti, V, Nb, Ta, Mo or W, the gap in r²SCAN is typically 0 to 15% below the measured edge of absorption, by our tests."], "caution": "Some of these results are doubtful; see the notes after them.", "structure": {"cell": {"a": 9.47, "b": 11.601, "c": 5.021, "beta": 90.96}, "sites": [["Li", "4e", 0, 0.1607, 0.25], ["Nb", "4e", 0, 0.6622, 0.25], ["Nb", "8f", 0.237, 0.0908, 0.7494], ["O", "8f", 0.1154, 0.197, 0.6016], ["O", "8f", 0.1182, 0.3202, 0.074], ["O", "8f", 0.1311, 0.4363, 0.5779], ["O", "8f", 0.1469, 0.0493, 0.0656]], "relaxed_in": "r²SCAN", "starting_structure": "a guess, made by putting other elements into another crystal's structure, and relaxing or resizing it with learned potentials"}, "values": {"net_doping_per_cm3": [1e+18, 1e+19, 1e+20, 1e+21], "seebeck_coefficient_microvolt_per_K": {"300 K": [641, 443, 252, 109], "600 K": [760, 562, 366, 183], "900 K": [818, 620, 422, 230]}, "seebeck_coefficient_with_scattering_by_density_of_states_microvolt_per_K": {"300 K": [574, 376, 182, 7], "600 K": [675, 477, 280, 92], "900 K": [740, 541, 343, 151]}, "seebeck_coefficient_by_axis_microvolt_per_K": {"best conducting": {"300 K": [628, 431, 238, 90], "600 K": [742, 543, 347, 165], "900 K": [801, 603, 405, 213]}, "second": {"300 K": [660, 462, 273, 138], "600 K": [787, 589, 392, 206], "900 K": [836, 638, 440, 245]}, "third": {"300 K": [686, 488, 295, 134], "600 K": [792, 593, 396, 208], "900 K": [847, 648, 451, 257]}}, "conductivity_over_relaxation_time_1e18_per_ohm_m_s": {"300 K": [0.012, 0.12, 1.1, 7.7], "600 K": [0.0063, 0.062, 0.61, 5.1], "900 K": [0.004, 0.04, 0.4, 3.6]}, "conductivity_over_relaxation_time_by_axis_1e18_per_ohm_m_s": {"best conducting": {"300 K": [0.024, 0.24, 2.2, 14], "600 K": [0.011, 0.11, 1.1, 8.5], "900 K": [0.0066, 0.066, 0.65, 5.7]}, "second": {"300 K": [0.0076, 0.076, 0.74, 6.0], "600 K": [0.005, 0.05, 0.5, 4.4], "900 K": [0.0036, 0.036, 0.36, 3.3]}, "third": {"300 K": [0.0035, 0.035, 0.35, 3.3], "600 K": [0.0025, 0.025, 0.25, 2.3], "900 K": [0.0019, 0.019, 0.19, 1.7]}}, "fermi_level_below_the_valence_band_top_eV": {"300 K": [-0.13, -0.07, -0.01, 0.08], "600 K": [-0.34, -0.22, -0.1, 0.03], "900 K": [-0.58, -0.4, -0.22, -0.04]}, "conductivity_mass_in_electron_masses": {"300 K": [2.4, 2.4, 2.5, 3.7], "600 K": [4.5, 4.5, 4.6, 5.6], "900 K": [7.0, 7.0, 7.1, 7.8]}, "seebeck_mass_in_electron_masses": {"300 K": [3.1, 3.1, 3.2, 4.0], "600 K": [4.0, 4.0, 4.0, 4.2], "900 K": [4.1, 4.1, 4.1, 4.1]}, "highest_power_factor_over_relaxation_time_1e10_W_per_m_K2_s": {"300 K": 9.2, "600 K": 17, "900 K": 19}, "doping_at_that_power_factor_per_cm3": {"300 K": 6e+20, "600 K": 1e+21, "900 K": 1e+21}, "seebeck_coefficient_at_that_power_factor_microvolt_per_K": {"300 K": 133, "600 K": 183, "900 K": 230}, "gap_of_these_bands_eV": 4.37}, "ground_state": {"method": "r²SCAN", "program": "dft", "energy_above_hull_meV_per_atom": 0, "magnetic_order": "none"}, "notes_on_the_results": {"notes": ["The bands are r²SCAN's, corrected by a fit to HSE06's own levels at 39 k-points. Near the edges the fit misses a point that is left out of it by about 4 meV, on average.", "The bands have a gap of 4.37 eV, against a gap of 3.38 eV in r²SCAN with spin–orbit coupling.", "Within 0.3 eV of their top, the valence bands have maxima at Γ (one valley), at Γ (one valley, 0.11 eV lower) and at a point near k = (0.12, 0, 0.24) (2 valleys, 0.22 eV lower). Here k is in the reciprocal axes of the conventional cell. Valleys with a barrier of under 15 meV between them count as one.", "The highest power factor is sought among the dopings of 10¹⁷ to 10²¹ per cm³ that give the coefficient the carriers' own sign, and leave the Fermi level within 0.5 eV of the gap. At 600 and 900 K it is still rising at one of those limits."]}, "run_times": {"this_property": ["r²SCAN+SOC single point with band energies, 5 runs (24 atoms, 36 k-points): from 16 s (bands at 9 k-points) to 55 s (bands at 75 k-points) on 16 vCPUs (AMD EPYC), summing to 2.9 min.", "Gaussian-process model of a hybrid's correction to the bands, 3 runs: 1 to 2 s each on 4 vCPUs (AMD EPYC), summing to 5 s.", "HSE06+SOC single point with band energies, 3 runs (24 atoms, 16 k-points, light settings): from 78 s (bands at 9 k-points) to 81 s (bands at 12 k-points) on 32 vCPUs (AMD EPYC), summing to 4.0 min.", "BoltzTraP2, band interpolation and Boltzmann transport (24 atoms, 22 bands, 175 irreducible k-points): 6 s on 4 vCPUs (AMD EPYC).", "BoltzTraP2, band interpolation and search for valleys (24 atoms, 22 bands, 175 irreducible k-points): 2 s on 4 vCPUs (AMD EPYC).", "Together these used 2.9 vCPU-hours."]}}